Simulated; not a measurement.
{"formula": "BaAgB3S6", "space_group": "Cc", "property": "refractive index and optical absorption", "method": {"name": "r²SCAN by independent particles, moved to HSE06's gap, without excitons, local fields, phonons or spin–orbit coupling", "program": "dft", "known_error": "In our tests on 54 crystals with direct gaps over 1.2 eV, it missed the refractive index measured below the gap by 3% on average, while Abbe numbers were about a quarter too high, and absorption near the edge was often only half the measured."}, "notes": ["Local fields, which are strong in a molecule or a molecular ion, would lower the index most along its bonds, and can halve the birefringence.", "The onsets share the error of HSE06's gap. In our tests on 80 compounds of Cu or Ag, HSE06 missed the measured gap by 0.35 eV on average, and was usually too narrow.", "Coordinates of k are in the reciprocal axes of the conventional cell.", "The remaining notes are on the crystal's structure and ground state.", "r²SCAN puts Cu's and Ag's filled d levels too high, so such a compound's gap is typically 0.6 to 1.1 eV too narrow, and can close."], "values": {"refractive_index_at_long_wavelengths": 2.15, "electronic_permittivity": 4.64, "refractive_index_at_589_nm": 2.26, "refractive_index_at_589_nm_by_polarisation": {"at 14° from c": 1.95, "along b": 2.38, "at 14° from a": 2.41}, "birefringence_at_long_wavelengths": 0.378, "birefringence_at_589_nm": 0.453, "abbe_number": 14, "onset_of_direct_absorption_at_1_per_μm_eV": 3.43, "onset_above_band_gap_eV": 0.1, "onset_of_direct_absorption_at_10_per_μm_eV": 3.63, "direct_absorption_at_589_nm_per_μm": 0, "efficiency_of_an_ideal_solar_cell_0.5_μm_thick_by_direct_absorption_percent": 1.5}, "structure": {"cell": {"a": 15.335, "b": 8.971, "c": 8.278, "beta": 118.25}, "sites": [["Ag", "4a", 0, 0.1153, 0], ["Ba", "4a", 0.1608, 0.372, 0.4633], ["B", "4a", 0.2026, 0.0449, 0.8953], ["B", "4a", 0.3294, 0.3174, 0.9184], ["B", "4a", 0.4194, 0.0085, 0.9891], ["S", "4a", 0.0244, 0.3953, 0.0317], ["S", "4a", 0.089, 0.0365, 0.3587], ["S", "4a", 0.2093, 0.2479, 0.8814], ["S", "4a", 0.3029, 0.0832, 0.4341], ["S", "4a", 0.3263, 0.4912, 0.3588], ["S", "4a", 0.4422, 0.2083, 0.9982]], "relaxed_in": "r²SCAN", "starting_structure": "a guess, made by putting other elements into another crystal's structure, and relaxing or resizing it with learned potentials"}, "ground_state": {"method": "r²SCAN", "program": "dft", "energy_above_hull_meV_per_atom": 0, "magnetic_order": "none"}, "notes_on_the_results": {"notes": ["Every transition is moved up by 0.73 eV, which makes the least direct gap 3.43 eV, as in HSE06. The band gap in HSE06 is 3.32 eV, and without phonons nothing is absorbed between the two.", "The transition across r²SCAN's least direct gap, at a point near k = (0.83, 0.33, −0.13), is weak: its Kane energy 2|p|²/m is 0.09 eV, as a mean over polarisations. The first transition at that point whose mean Kane energy is 1 eV or more lies 0.80 eV higher.", "Some polarisation reaches 1 per μm at 3.43 eV, and at 3.60 eV all of them do, a spread of 0.18 eV. The first polarisation lies at 7° from a and the last at 16° from c, 84° apart.", "Up to 10 eV, the mean ε₂, smoothed, has peaks of 4.4 at 4.9 eV and 5.6 at 8.2 eV."]}, "run_times": {"this_property": ["HSE06 single point with band energies (22 atoms, 3×3×3 k-mesh, bands at 8 k-points): 52 s on 32 vCPUs (AMD EPYC).", "r²SCAN single point with independent-particle optics, 2 runs (22 atoms, 32 k-points): 52 s (1 k-point for the optics, 53 empty bands) and 15 min (104 empty bands) on 4 vCPUs (AMD EPYC).", "Together these used 92 vCPU-minutes."]}}